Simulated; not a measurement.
{"formula": "MgCdZn2Te4", "space_group": "I-42m", "property": "point defect", "of": {"defect": "F on Te's site"}, "method": {"name": "HSE06 supercell at one k-point, with the atoms held where r²SCAN+rVV10 left them after a search in PBEsol, and corrected for its size", "program": "VASP 6.6.1, with our DFT code for the band gap and the permittivities, and pydefect 0.10.1 for the correction"}, "notes": ["Charges from +1 to −3 were calculated, in a supercell of 48 atoms whose images lie 11.7 Å apart. There, at one mean-value k-point, away from Γ, VASP relaxed 21 defect structures with PBEsol, and then, with r²SCAN+rVV10, the best at each charge that the defect held. A relaxation stops, often at its first step in the second functional, once it is predicted to gain under 4 meV more in the first or 8 meV in the second, and that gain is counted. One that runs out of steps may have up to 50 meV left. The size correction (after Kumagai and Oba) uses a static permittivity of 9.5 to 9.6 by axis.", "Only the nearest neighbours are listed, so longer bonds may be left out.", "The remaining notes are on the crystal's structure and ground state.", "The gap in r²SCAN+rVV10 is typically 20 to 30% too narrow, by our tests.", "With spin–orbit coupling a gap in r²SCAN+rVV10 is usually too narrow, so it needn't be nearer the real one than the gap without."], "values": {"host_band_gap_eV": 2.24, "stable_charges": [1, -1], "transition_levels": [{"charges": "+1/-1", "above_valence_band_eV": 1.62, "below_conduction_band_eV": 0.62}]}, "structure": {"cell": {"a": 6.249, "c": 12.684}, "sites": [["Mg", "2a", 0, 0, 0], ["Cd", "2b", 0, 0, 0.5], ["Zn", "4d", 0, 0.5, 0.25], ["Te", "8i", 0.2469, 0.2469, 0.134]], "relaxed_in": "r²SCAN+rVV10", "starting_structure": "a calculated one from the Alexandria database"}, "ground_state": {"method": "r²SCAN+rVV10", "program": "our DFT code", "energy_above_hull_meV_per_atom": 17, "magnetic_order": "none"}, "notes_on_the_results": {"notes": ["VASP then ran HSE06 on five of the defect's structures and on the perfect cell, with the atoms held. Those are the states that were stable in r²SCAN or might become so, and the hybrid hasn't tested any other charge. The valence-band top is the perfect cell's highest level, moved by r²SCAN's step from its k-point to the true top, and the gap of 2.2 eV is HSE06's by our DFT code. These values leave out spin–orbit coupling, which narrows the ground state's gap by 0.27 eV.", "As the Fermi level rises through the gap, the defect's charge goes from +1 to −1. (+1/−1) lies 1.62 eV above the valence-band top and 0.62 eV below the conduction-band bottom. It takes more than one electron at once (negative U), and there the charge 0 lies 0.59 eV higher.", "Counting from the valence-band top, the study from r²SCAN+rVV10's energies, in the same gap, has (+1/−1) at 1.42 eV.", "At a charge of +1, it has 1 Mg at 1.86 Å and 1 Cd at 2.27 Å, where Te had 2 Zn at 2.65 Å, 1 Mg at 2.77 Å and 1 Cd at 2.81 Å (of which 2 Zn are now 3.80 to 3.84 Å away), and lies 0.9 Å off the site. At a charge of −1, it has 1 Mg at 1.89 Å, 1 Zn at 2.03 Å and 1 Cd at 2.96 Å, where Te had 2 Zn at 2.65 Å, 1 Mg at 2.77 Å and 1 Cd at 2.81 Å (of which 1 Zn is now 3.60 Å away), and lies 1.4 Å off the site, and one Cd atom has moved 1.4 Å towards the defect's site."], "on_the_method": {"known_error": "Twenty donors' levels were 0.13 eV from measured ones on average, but the eight deeper than 0.1 eV were 0.3 off and the worst 1.2."}}, "run_times": {"this_property": ["Our DFT code, r²SCAN single point, 2 runs (8 atoms): 4 s (36 k-points) and 11 s (147 k-points) on 4 vCPUs.", "Our DFT code, r²SCAN single point with band energies, 2 runs (8 atoms, 36 k-points): 6 s (bands at 17 k-points) and 15 s (bands at 39 k-points) on 4 vCPUs (AMD EPYC).", "Our DFT code, HSE06 single point with band energies (8 atoms, 75 k-points, bands at 3 k-points): 95 s on 16 vCPUs (AMD EPYC).", "Our DFT code, r²SCAN single point with band energies (8 atoms, 75 k-points, bands at 4 k-points): 10 s on 4 vCPUs (AMD EPYC).", "Our DFT code, r²SCAN DFPT Γ-point phonons, permittivity and Born charges with their ground state (8 atoms, 75 k-points, 6×6×6 k-mesh for the density and further k-points of its own for the field's response): 44 s on 16 vCPUs (AMD EPYC).", "pydefect, finite-size charge corrections, 29 runs: 2 to 4 s each on 4 vCPUs (AMD EPYC), summing to 71 s.", "Its runs, timed or not, include those on the perfect crystal, and the semilocal search for the defect's structures."]}}